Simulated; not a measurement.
{"formula": "Co2MnGa", "space_group": "P4/mmm", "property": "orbital make-up of the electronic states", "method": {"name": "r²SCAN, with Löwdin's projections of the states", "program": "our DFT code", "known_error": "In our tests on 61 crystals, our DFT code and VASP agreed within 0.05 eV on a centre and 1 point on a share nine times in ten, but another choice of orbitals often changes a share by 10 to 60% of itself, and typically moves a centre by 0.1 eV, or by 0.3 for an early metal's d and 0.7 for a metal's p."}, "notes": ["Our DFT code projects the states on free atoms' orbitals, made orthogonal by Löwdin's method, and our own script averages over energy, so counts and shares are approximate.", "A shell's centre is the mean energy of the middle 80% of its filled states, over all its element's atoms, and its marks are the means around their 10% and 90% points. Its count includes its share of the bonds, so a formally empty shell has one too.", "Energies are from the Fermi level, and states are counted down to −12 eV, or −17 for Ga 4s and Ga 4p. A shell may have gaps between its marks, so its centre is a mean and needn't be a level. Weight in a distant band can pull a mark far out, and the centre too.", "Densities of states are of both spins, and are converged to about 5%, except beside narrow peaks and in dips. Those at the Fermi level are averaged over about 0.1 eV, so beside a steep edge they take in its tail.", "The rest of the states lies in shells that aren't named, such as most elements' outer s, or in no orbital, as between the atoms. Most metals' empty p shells aren't projected on, so their neighbours' counts and shares take in part of that weight.", "The remaining notes are on the crystal's structure and ground state.", "r²SCAN puts the magnetic metals Cr, Fe and Co too low in energy beside many of their compounds, so one that has been made can seem unstable, most of all where that element is among its competing phases.", "A non-collinear magnetic order, of which none was calculated, may be lower.", "r²SCAN can give a metal moments that are too large, or that the real one lacks, and can choose the wrong order."], "caution": "The crystal's structure or ground state is in some doubt; see the notes after the results.", "values": {"filled_shells": {"Co 3d": {"electrons_per_atom": 7.9, "centre_eV": -1.65, "lower_mark_eV": -3.6, "upper_mark_eV": -0.4}, "Mn 3d": {"electrons_per_atom": 5.7, "centre_eV": -2.23, "lower_mark_eV": -4.2, "upper_mark_eV": -0.7}, "Ga 4s": {"electrons_per_atom": 1.2, "centre_eV": -7.46, "lower_mark_eV": -9.7, "upper_mark_eV": -3.6}, "Ga 4p": {"electrons_per_atom": 2.6, "centre_eV": -3.9, "lower_mark_eV": -7.2, "upper_mark_eV": -1.4}}, "states_at_the_fermi_level_per_eV_per_atom": 0.66, "mean_states_per_eV_per_atom_in_ranges_from_the_fermi_level": {"−1.5 to 0 eV": 1.84, "−0.3 to 0 eV": 1.22, "0 to 0.3 eV": 0.45, "0 to 1.5 eV": 0.28}, "shares_at_the_fermi_level_percent": {"Co 3d": 62, "Mn 3d": 20, "Ga 4p": 6, "Ga 4s": 2, "the rest": 10}, "states_at_the_fermi_level_per_eV_per_atom_of_its_element": {"Co 3d": 0.82, "Mn 3d": 0.53, "Ga 4s": 0.042, "Ga 4p": 0.16}}, "structure": {"cell": {"a": 3.989, "c": 2.892}, "sites": [["Co", "2e", 0, 0.5, 0.5], ["Mn", "1a", 0, 0, 0], ["Ga", "1c", 0.5, 0.5, 0]], "relaxed_in": "r²SCAN", "starting_structure": "a calculated one from the Open Quantum Materials Database"}, "ground_state": {"method": "r²SCAN", "program": "our DFT code", "energy_above_hull_meV_per_atom": 45, "magnetic_order": "ferromagnetic"}, "notes_on_the_results": {"notes": ["Within 1.5 eV of the Fermi level the density of states, per eV and atom and averaged over about 0.1 eV, is highest (3.11) at −1.20 eV. It stays above half of that from −1.88 to −0.78 eV, which reaches beyond those 1.5 eV. Within 1.5 eV of the Fermi level it is lowest (0.15) at +1.25 eV.", "The remaining notes are on the crystal's structure and ground state.", "Another structure of this formula, one from the Materials Project in space group Fm-3m, lies 44 meV per atom below the crystal."]}, "run_times": {"this_property": ["Our DFT code, r²SCAN single point with density of states (4 atoms, 972 k-points, 6,647-point k-mesh for the density of states, spin-polarised): 52 s on 4 vCPUs (AMD EPYC)."]}}